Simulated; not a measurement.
{"formula": "FrK5F6", "space_group": "C2/m", "property": "relaxed structure and formation energy", "method": {"name": "r²SCAN", "program": "dft", "known_error": "On oxides and halides in our tests, it missed measured formation enthalpies by 0.07 eV per atom and volumes by 1% on average."}, "notes": ["A learned potential took the relaxation's first steps, and DFT finished it. No distortion of lower symmetry was looked for, except any that an order of spins or orbitals brings, so the crystal may be unstable against one.", "The values with spin–orbit coupling rest on a further run, with no atom moved. All the others leave it out.", "The hull is built from a list of measured and predicted phases of these elements, in the same method. Most of those were relaxed by a learned potential and then loosely by DFT, which in a few left the potential's cell as it was.", "A label such as K1 counts that element's sites, in the structure's order.", "The formation energy is relative to bcc Fr (a calculated form, as the solid has never been made), bcc K and F₂ molecules.", "Our list of phases has no other structure of this formula, so none was compared.", "Nearly all the compounds of Fr from which the hull is built are copies of like elements' compounds, so a missing competing phase is likelier than usual.", "Francium has no stable isotope, so this crystal is radioactive.", "The gap of a halide in r²SCAN is typically 25 to 35% too narrow, by our tests.", "With spin–orbit coupling a gap in r²SCAN is usually too narrow, so it needn't be nearer the real one than the gap without."], "values": {"formation_energy_eV_per_atom": -2.873, "energy_above_hull_meV_per_atom": 28, "band_gap_eV": 6.28, "gap_is_direct": false, "least_direct_gap_eV": 6.29, "density_g_per_cm3": 3.58, "volume_Å3_per_atom": 20.59, "magnetic_order": "none", "formation_energy_with_spin_orbit_eV_per_atom": -2.874, "band_gap_with_spin_orbit_eV": 6.08, "least_direct_gap_with_spin_orbit_eV": 6.08, "dimensions_of_bonding": 3, "is_polar": false, "nearest_neighbours_Å": {"K–F": 2.56, "Fr–F": 2.92}, "neighbours": {"Fr": "6 F (4 at 2.92 and 2 at 2.94 Å) [FrF₆ octahedron]", "K1": "6 F (2 at 2.56 and 4 at 2.78 Å) [KF₆ octahedron, angles 82 to 98°]", "K2": "6 F (4 at 2.71 and 2 at 2.73 Å) [KF₆ octahedron, angles 87 to 98°]", "K3": "6 F (2 at 2.57, 2 at 2.75 and 2 at 2.80 Å) [KF₆ octahedron, angles 87 to 98°]", "F1": "5 K (1 at 2.56, 2 at 2.73 and 2 at 2.75 Å) and 1 Fr at 2.94 Å", "F2": "5 K at 2.57 to 2.80 Å and 1 Fr at 2.92 Å"}, "shortest_distances_of_other_pairs_Å": {"K–K": 3.85, "Fr–K": 3.87}, "lowest_mixture_of_other_formulas": [{"formula": "KF", "space_group": "Fm-3m", "share_of_atoms": 0.833, "formation_energy_eV_per_atom": -2.929, "structure_is_from": "the Materials Project"}, {"formula": "FrF", "space_group": "Fm-3m", "share_of_atoms": 0.167, "formation_energy_eV_per_atom": -2.761, "structure_is_by_analogy": true}], "energy_above_that_mixture_meV_per_atom": 28}, "structure": {"cell": {"a": 6.731, "b": 11.629, "c": 6.705, "beta": 109.72}, "sites": [["Fr", "2a", 0, 0, 0], ["K", "2d", 0, 0.5, 0.5], ["K", "4g", 0, 0.3331, 0], ["K", "4h", 0, 0.1654, 0.5], ["F", "4i", 0.2694, 0, 0.7349], ["F", "8j", 0.2326, 0.32, 0.7408]], "relaxed_in": "r²SCAN", "before_relaxation": {"source": "a guess, made by putting other elements into another crystal's structure, with its cell estimated from like compounds, by learned potentials and a fit to DFT's volumes", "space_group": "C2/m", "cell": {"a": 6.726, "b": 11.646, "c": 6.706, "beta": 109.62}, "sites": [["Fr", "2a", 0, 0, 0], ["K", "2d", 0, 0.5, 0.5], ["K", "4g", 0, 0.3336, 0], ["K", "4h", 0, 0.166, 0.5], ["F", "4i", 0.265, 0, 0.7353], ["F", "8j", 0.2355, 0.322, 0.7432]]}}, "notes_on_the_results": {"notes": ["The relaxed crystal is itself among the listed phases, one built by analogy with a form of CsK₅F₆.", "No moments survive from a start with parallel spins.", "The band gap is indirect, from the zone-boundary point k = (0, 1, 0.5) to Γ. The least direct gap lies at Γ. Here k is in the reciprocal axes of the conventional cell."]}, "run_times": {"relaxation_and_ground_state": ["The learned potential PET-MAD, first guess at the structure, which DFT may not use (12 atoms): 13 s on 4 vCPUs (Intel Xeon).", "r²SCAN single point, 3 runs (12 atoms): from 12 s (3×3×3 k-mesh) to 66 s (36 k-points, spin-polarised) on 4 vCPUs (Intel Xeon), summing to 2.4 min.", "r²SCAN relaxation (12 atoms, 36 k-points, 5 steps): 56 s on 4 vCPUs (Intel Xeon).", "r²SCAN single point with band energies (12 atoms, 36 k-points, bands at 69 k-points): 10 s on 16 vCPUs (Intel Xeon).", "r²SCAN single point with band energies (12 atoms, 36 k-points, bands at 18 k-points): 21 s on 4 vCPUs (Intel Xeon).", "r²SCAN+SOC single point with band energies, 2 runs (12 atoms, 3×3×3 k-mesh): 28 s (bands at 12 k-points) and 5.7 min (with a search for the band edges over many further k-points) on 16 vCPUs (Intel Xeon).", "Together these used 1.9 vCPU-hours."]}}